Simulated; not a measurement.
{"formula": "BaNiCuAl5", "space_group": "Imm2", "property": "electric field gradients and quadrupole couplings", "method": {"name": "r²SCAN", "program": "our DFT code", "known_error": "In our tests on 74 crystals, 83 quadrupole couplings of various elements lay typically 10% from the measured ones, and within 25% four times in five, though small ones can be far off."}, "notes": ["The gradients are for atoms at rest. Vzz is the tensor's principal value of largest size. A coupling is the size of eQVzz/h, for the isotope's tabulated quadrupole moment Q (Stone, IAEA, INDC(NDS)-0833, 2021). A site's number counts its element's sites in the structure's order.", "The gradient at Ni is less sure than the known error says. In our repeats of gradients over 0.3 × 10²¹ V/m² that passed our other checks, our DFT code's and VASP's sizes differed by over a quarter at 17 of 48 sites of Ni and 12 of 44 of Ir, against 4% of all others.", "At Ba, Ni, Al1, Al2 and Al3, a coarser mesh of k-points may change the gradient by up to a quarter, or by 0.04 × 10²¹ V/m² where it is small."], "caution": "Some of these results are doubtful; see the notes after them.", "structure": {"cell": {"a": 4.083, "b": 7.182, "c": 10.088}, "sites": [["Ba", "2a", 0, 0, 0], ["Ni", "2b", 0, 0.5, 0.2269], ["Cu", "2b", 0, 0.5, 0.7666], ["Al", "2b", 0, 0.5, 1.0008], ["Al", "4d", 0, 0.1905, 0.3352], ["Al", "4d", 0, 0.1815, 0.6648]], "relaxed_in": "r²SCAN", "starting_structure": "a guess, made by putting other elements into a known structure and scaling its cell"}, "values": {"sites": {"Ba": {"Vzz_1e21_V_per_m2": 9.04, "asymmetry": 0.49, "isotope": "137Ba", "quadrupole_coupling_size_MHz": 51.6, "highest_NQR_line_MHz": 26.8}, "Ni": {"Vzz_1e21_V_per_m2": -1.4, "asymmetry": 0.54, "isotope": "61Ni", "quadrupole_coupling_size_MHz": 5.5, "highest_NQR_line_MHz": 2.88}, "Cu": {"Vzz_1e21_V_per_m2": 0.41, "asymmetry": 0.7, "Vzz_axis": "along b", "isotope": "63Cu", "quadrupole_coupling_size_MHz": 2.16, "highest_NQR_line_MHz": 1.17}, "Al1": {"Vzz_1e21_V_per_m2": -4.52, "asymmetry": 0.11, "isotope": "27Al", "quadrupole_coupling_size_MHz": 16.0, "highest_NQR_line_MHz": 4.8}, "Al2": {"Vzz_1e21_V_per_m2": -1.97, "asymmetry": 0.78, "isotope": "27Al", "quadrupole_coupling_size_MHz": 6.97, "highest_NQR_line_MHz": 1.91}, "Al3": {"Vzz_1e21_V_per_m2": 2.49, "asymmetry": 0.44, "isotope": "27Al", "quadrupole_coupling_size_MHz": 8.84, "highest_NQR_line_MHz": 2.56}}}, "ground_state": {"method": "r²SCAN", "program": "our DFT code", "energy_above_hull_meV_per_atom": 21, "magnetic_order": "none"}, "notes_on_the_results": {"notes": ["At Cu, a coarser mesh of k-points changes the gradient by 10%.", "By Löwdin's projections, Cu's d orbitals hold 9.68 electrons, and dxy + dx²−y² − (dxz + dyz)/2 − dz² is +0.01, with z along the axis of Vzz. These counts move charge from anions to cations, so they compare only between sites with like neighbours, and to about 0.03 electron. A positive imbalance makes Vzz more positive, but uneven p orbitals, which aren't counted, often outweigh it."]}, "run_times": {"this_property": ["Our DFT code, r²SCAN single point with electric field gradients, 2 runs (8 atoms): 18 s (1,536 k-points) and 25 s (2,560 k-points) on 16 vCPUs (AMD EPYC).", "Our DFT code, r²SCAN single point (8 atoms, 576 k-points): 30 s on 4 vCPUs (AMD EPYC).", "Together these used 13 vCPU-minutes."]}}